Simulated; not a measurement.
{"formula": "TbMoB4", "space_group": "Pbam", "property": "refractive index and optical absorption", "method": {"name": "r²SCAN by independent particles, moved to HSE06's gap, without excitons, local fields, phonons or spin–orbit coupling", "program": "our DFT code"}, "notes": ["The 4f electrons of Tb are held in the core, so every transition from or to them is missing, and the real crystal can absorb light below these onsets.", "The onsets share the error of HSE06's gap. In our tests on six semiconductors with 4f electrons in the core, HSE06's gap was narrower than the measured one, mostly an edge of absorption, by 0.35 eV on average and by up to 0.6.", "Coordinates of k are in the reciprocal axes of the conventional cell.", "The remaining notes are on the crystal's structure and ground state.", "Tb is calculated as trivalent, with its 4f electrons held in the core, so their moment and levels are left out. Its PAW file is pslibrary's, regenerated with an added f projector that was set by agreement with VASP.", "In an intermetallic compound, boride, carbide or silicide of a transition metal, the gap in r²SCAN can be too wide as well as too narrow."], "values": {"refractive_index_at_long_wavelengths": 5.41, "electronic_permittivity": 29.3, "refractive_index_at_589_nm": 3.88, "refractive_index_at_589_nm_by_polarisation": {"along a": 3.78, "along b": 4.04, "along c": 3.83}, "birefringence_at_long_wavelengths": 0.536, "birefringence_at_589_nm": 0.265, "abbe_number": null, "onset_of_direct_absorption_at_1_per_μm_eV": 0.61, "onset_above_band_gap_eV": 0.14, "onset_of_direct_absorption_at_10_per_μm_eV": 0.96, "direct_absorption_at_589_nm_per_μm": 53, "efficiency_of_an_ideal_solar_cell_0.5_μm_thick_by_direct_absorption_percent": 12.1}, "structure": {"cell": {"a": 6.028, "b": 11.65, "c": 3.631}, "sites": [["Tb", "4g", 0.1269, 0.1496, 0], ["Mo", "4g", 0.1283, 0.4171, 0], ["B", "4h", 0.0243, 0.693, 0.5], ["B", "4h", 0.1137, 0.5472, 0.5], ["B", "4h", 0.1342, 0.9681, 0.5], ["B", "4h", 0.2146, 0.8142, 0.5]], "relaxed_in": "r²SCAN", "starting_structure": "a calculated one from the Materials Project"}, "ground_state": {"method": "r²SCAN", "program": "our DFT code", "energy_above_hull_meV_per_atom": 0, "magnetic_order_without_4f_moments": "none"}, "notes_on_the_results": {"notes": ["Every transition is moved up by 0.17 eV, which makes the least direct gap 0.58 eV, as in HSE06. The band gap in HSE06 is 0.47 eV, and without phonons nothing is absorbed between the two.", "The transition across r²SCAN's least direct gap, at a point near k = (0.29, 0, 0), is weak: its Kane energy 2|p|²/m is 0.84 eV, as a mean over polarisations (2.5 along a, 0.00 along b and 0.00 along c). The first transition at that point whose mean Kane energy is 1 eV or more lies 0.68 eV higher.", "Some polarisation reaches 1 per μm at 0.58 eV, and at 0.78 eV all of them do, a spread of 0.19 eV. By axis, it is first reached at 0.58 eV along a, 0.68 eV along b and 0.78 eV along c.", "Up to 8 eV, the mean ε₂, smoothed, has peaks of 29 at 1.2 eV and 27 at 1.8 eV.", "Light of 589 nm lies above the direct gap, so the index there is the real part of a complex one, which we haven't tested and which can change fast with the wavelength. The mean index doesn't rise from 656 nm to 486, where it is 4.47 and 3.61, so it has no Abbe number.", "Sunlight (AM1.5G) offers 66.8 mA/cm² above the band gap of 0.47 eV, of which a film 500 nm thick on a mirror, with no reflection at its front, absorbs 62.1 by direct transitions. With only the radiative loss of a perfect absorber with that gap, a film's efficiency would be 12.1%."], "on_the_method": {"known_error": "We have no test with 4f electrons held in the core, and in our tests on 54 other crystals with direct gaps over 1.2 eV, it missed the refractive index measured below the gap by 3% on average."}}, "run_times": {"this_property": ["Our DFT code, HSE06 single point with band energies, 3 runs (24 atoms, 64 k-points): from 5.4 min (bands at 6 k-points) to 6.5 min (bands at 8 k-points) on 16 vCPUs (AMD EPYC), summing to 17 min.", "Our DFT code, r²SCAN single point with independent-particle optics, 2 runs (24 atoms, 150 k-points): 25 s (1 k-point for the optics, 68 empty bands) and 16 min (101 empty bands) on 4 vCPUs (AMD EPYC).", "Together these used 5.7 vCPU-hours."]}}